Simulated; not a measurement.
{"formula": "Na2TlCrCl8", "space_group": "P2/m", "property": "magnetic ground state among collinear orders", "method": {"name": "r²SCAN+U+rVV10 (U = 1 eV on Cr)", "program": "dft", "known_error": "On oxides and halides with a U in our tests, it told rightly whether a magnet has a net moment or is an antiferromagnet in 158 of 184, missed measured ordered moments by 0.3 μB on average, and gave an order to 10 of 11 that really have none. Its competing phases and elements may have used any of our builds. Put on one zero, their energies agreed within 0.13 meV per atom in nine of ten, but about one magnetic run in fifty ended in another state."}, "notes": ["The moments are spins alone, and a site's is that within a sphere whose radius is about 0.4 of its atom's shortest bond.", "The values with spin–orbit coupling rest on a further run, with no atom moved and the spins started along c. All the others leave it out.", "In our tests on five chlorides and bromides, the gap in r²SCAN with a U was up to 1.5 eV too narrow."], "caution": "Some of these results are doubtful; see the notes after them.", "values": {"magnetic_order": "ferromagnetic", "kind_of_order_is_decided_in_this_method": false, "net_moment_μB_per_formula_unit": 3.0, "magnetisation_T": 0.12, "site_moments_μB": {"Cr": 2.71}, "with_spin_orbit": {"sizes_of_spin_moments_μB": {"Cr": 2.71}, "net_spin_moment_μB_per_formula_unit": 3.0}, "without_it_on_the_same_k_points": {"sizes_of_spin_moments_μB": {"Cr": 2.71}, "net_spin_moment_μB_per_formula_unit": 3.0}, "list_of_orders": [{"order": "spins opposed in none of the Cr–Cr pairs at 6.00 Å, all at 6.26 Å and none at 7.68 Å", "energy_meV_per_magnetic_atom": -0.3}, {"order": "spins opposed in none of the Cr–Cr pairs at 6.00 Å, all at 6.26 Å and all at 7.68 Å", "energy_meV_per_magnetic_atom": -0.2}, {"order": "spins opposed in all of the Cr–Cr pairs at 6.00 Å, all at 6.26 Å and all at 7.68 Å", "energy_meV_per_magnetic_atom": -0.2}, {"order": "spins opposed in all of the Cr–Cr pairs at 6.00 Å, none at 6.26 Å and none at 7.68 Å", "energy_meV_per_magnetic_atom": -0.2}, {"order": "parallel spins", "energy_meV_per_magnetic_atom": 0}]}, "structure": {"cell": {"a": 5.998, "b": 7.676, "c": 6.262, "beta": 93.29}, "sites": [["Na", "2i", 0, 0.2649, 0], ["Tl", "1g", 0.5, 0, 0.5], ["Cr", "1h", 0.5, 0.5, 0.5], ["Cl", "2m", 0.2519, 0, 0.1667], ["Cl", "2n", 0.2741, 0.5, 0.186], ["Cl", "4o", 0.2748, 0.2762, 0.6429]], "relaxed_in": "r²SCAN+U+rVV10 (U = 1 eV on Cr)", "starting_structure": "a calculated one from the Alexandria database"}, "ground_state": {"method": "r²SCAN+U+rVV10", "program": "dft", "energy_above_hull_meV_per_atom": 39}, "notes_on_the_results": {"notes": ["By their coarse meshes of k-points, the list's energies can be several meV off.", "The lowest orders that were compared lie within 1 meV per magnetic atom of each other, so in this method the crystal would order only below about 10 K, if at all, unless other pairs of spins couple more strongly.", "The magnetic order is undecided, since the lowest states are too close to rank with confidence. One of them has opposed spins and no net moment, and the values are for another.", "No state is clearly lower than this one, of those found from nine collinear starts. The list's distances and energies, per Cr, are from rougher runs with fewer k-points, on the structure relaxed from parallel spins. With the full k-points, and relaxed only where that promised a gain, the best other state lies 0.2 meV per Cr lower. That is so slight that parallel spins are shown by convention. The gap depends on the order: in r²SCAN+U+rVV10 and on the same k-points, another state, with opposed spins and no net moment, has a gap that is 0.21 eV wider. The list leaves out further states, from −0.1 up."]}}